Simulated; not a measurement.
{"material": "amorphous Sc₀.₅Ti₀.₅O₁.₂₇N₀.₃₂ on monolayer WS₂", "family": "amorphous insulators on monolayer channels", "design": {"channel": "WS2", "host": "Ti", "guest": "Sc", "share": 0.5, "nitrogen": 0.2}, "what": "one periodic stack of amorphous Sc₀.₅Ti₀.₅O₁.₂₇N₀.₃₂ and monolayer WS₂, with two interfaces", "formula": "Sc23Ti23W12H8N15O62S24", "method": "A stack is periodic, with one perfect trigonal prismatic sheet of 12 formula units between the two faces of a film of the insulator. The film was melted and quenched alone by the learned potential PET-MAD, with every mass set to 25 u, and four hydrogens on each face, which extra anions balance (two H₂O in an oxide). Restraints kept it within 21 Å, the anions apart, and each hydrogen on an anion near its face. That potential, with D3's dispersion, laid the sheet on the film and set the stack's height. Then r²SCAN+rVV10 relaxed its atoms for up to about eight steps at Γ, and r²SCAN at one other k-point lined up the sheet and the film's middle by the potentials at their atoms. The insulator's edges are medians over 6 cells of the glass alone, which PET-MAD quenched and r²SCAN relaxed. They are from PBE0 with 1/ε∞ of exact exchange, in one snapshot of PET-MAD's zero-point and 300 K vibrations. The sheet is cut from the 2H crystal, as r²SCAN+rVV10 relaxes that. Its edges are the free sheet's in HSE06, each moved as spin–orbit coupling moves r²SCAN's. The code is our DFT code, but for the crystal, the spin–orbit shifts and the glass's ε∞, which are VASP's.", "check_against_measurements": {"summary": "This method failed its check, against 20 barriers for holes by photoemission on MoS₂ and WS₂ of one or more layers. A change of insulator was 1.31 eV off (root mean square), where 0.5 was allowed and predicting no change gives 1.28. The values were 1.0 eV off, and the worst, one each of TiO₂ and ZnO, 2.5 eV. Three changes of channel on silica were 0.95 eV off, against 0.57. Six conduction edges by internal photoemission were from 0.4 eV too low to 1.4 eV too high. These figures are from before hydrogen was tethered to the anions in the melt. The channel's gap, which the barrier for electrons subtracts, is unchecked, as are the density, the permittivity and the bonds.", "properties": {}}, "caveats": ["The barriers rest on the dipoles of the film's faces, which the potential and the assumed amount of hydrogen set, and the standard errors leave that out. The potential feels no long-range field, and nothing keeps a film unpolarised. So a stack's barriers are for the film's middle, between faces whose own can differ by 2 eV. An insulator that is grown on a sheet may meet it quite differently, and its screening of the sheet's gap isn't included.", "A stack has a gap if r²SCAN gives it over 0.3 eV at its one k-point. The others are averaged in, and the mean is unsound if they are the majority.", "By our own rule, a cell is partly crystallised if its cations' strongest Bragg peak is over half a perfect crystal's. Glassy ones have 0.15 to 0.4 of it, and some lie between.", "The hybrid's gaps of these glasses can miss those of real films by about 2 eV either way. Silica's is 9.9 eV against a measured 8.9 (Afanas'ev and Stesmans, 2000).", "The quick quench leaves defects in some films, such as molecules of water, or silicon with under four anions."], "this_stack": {"electron_barrier_ev": 0.389, "hole_barrier_ev": 1.527, "r2scan_gap_at_one_k_point_ev": 1.894}, "mean_of_all_stacks": {"electron_barrier_ev": 0.72, "hole_barrier_ev": 1.196, "percent_with_a_gap": 100.0}, "partly_crystallised": false, "strongest_bragg_peak_of_the_cations": 0.276, "closest_pair_across_without_hydrogen": {"atoms": "S–O", "angstrom": 3.04}, "hydrogens_on_no_anion": 0, "oxygens_with_two_or_more_hydrogens": 0, "quench_ps": 14.7, "structure_from_learned_potential": {"lattice_angstrom": [[10.97, 0.0, 0.0], [-5.485, 9.5, 0.0], [0.0, 0.0, 24.473]], "sites_fractional": [["W", 0.1831, 0.6765, 0.0623], ["S", 0.8494, 0.342, 0.9989], ["S", 0.8528, 0.3442, 0.1247], ["W", 0.3497, 0.0104, 0.063], ["S", 0.016, 0.6767, 0.9982], ["S", 0.0165, 0.6767, 0.1257], ["W", 0.1829, 0.1762, 0.0626], ["S", 0.8476, 0.8416, 0.0001], ["S", 0.8512, 0.8438, 0.1273], ["W", 0.3494, 0.5097, 0.0631], ["S", 0.0156, 0.1742, 0.9984], ["S", 0.0167, 0.1772, 0.1263], ["W", 0.5161, 0.8433, 0.0637], ["S", 0.1844, 0.5104, 0.9983], ["S", 0.1817, 0.5097, 0.126], ["W", 0.5161, 0.343, 0.0634], ["S", 0.1832, 0.0097, 0.9986], ["S", 0.1829, 0.0103, 0.1263], ["W", 0.6825, 0.6764, 0.0642], ["S", 0.3503, 0.3435, 0.9992], ["S", 0.3487, 0.3428, 0.1271], ["W", 0.8492, 0.0094, 0.0633], ["S", 0.5168, 0.6769, 1.0], ["S", 0.5152, 0.6763, 0.1277], ["W", 0.6827, 0.176, 0.0629], ["S", 0.3508, 0.8441, 0.9992], ["S", 0.3481, 0.8433, 0.127], ["W", 0.8503, 0.5102, 0.0622], ["S", 0.5169, 0.1773, 0.9992], ["S", 0.517, 0.1769, 0.127], ["W", 0.0165, 0.8434, 0.0625], ["S", 0.682, 0.5109, 0.0002], ["S", 0.6848, 0.5092, 0.1273], ["W", 0.018, 0.343, 0.0616], ["S", 0.6824, 0.009, 0.9994], ["S", 0.6833, 0.0112, 0.1272], ["O", 0.2022, 0.4515, 0.3638], ["N", 0.475, 0.2054, 0.4643], ["N", 0.7841, 0.5135, 0.3866], ["Ti", 0.3964, 0.3329, 0.4627], ["O", 0.7243, 0.0593, 0.5584], ["O", 0.925, 0.4236, 0.3226], ["Ti", 0.2071, 0.1177, 0.2956], ["Sc", 0.1166, 0.9065, 0.4025], ["Sc", 0.6981, 0.3562, 0.8068], ["O", 0.7793, 0.4118, 0.5979], ["O", 0.5362, 0.8178, 0.3134], ["Sc", 0.6416, 0.8439, 0.547], ["N", 0.9863, 0.3207, 0.5605], ["O", 0.2289, 0.0614, 0.6606], ["O", 0.5101, 0.9836, 0.3875], ["Sc", 0.6374, 0.3255, 0.52], ["O", 0.5717, 0.8521, 0.4683], ["Sc", 0.1735, 0.8436, 0.7452], ["Sc", 0.3291, 0.0495, 0.5142], ["Ti", 0.0994, 0.7747, 0.6167], ["O", 0.4, 0.3017, 0.3869], ["Ti", 0.3975, 0.5378, 0.6115], ["O", 0.8124, 0.5272, 0.5114], ["N", 0.2146, 0.6821, 0.7509], ["Ti", 0.2996, 0.7403, 0.5599], ["O", 0.7321, 0.8877, 0.6296], ["N", 0.9014, 0.8709, 0.721], ["Ti", 0.8567, 0.6859, 0.7329], ["O", 0.4994, 0.2739, 0.675], ["N", 0.0685, 0.6281, 0.5712], ["Sc", 0.3643, 0.2627, 0.6126], ["N", 0.4345, 0.688, 0.5688], ["O", 0.5207, 0.34, 0.7775], ["O", 0.6719, 0.6493, 0.7564], ["O", 0.2907, 0.222, 0.5285], ["O", 0.9316, 0.7911, 0.6055], ["O", 0.4159, 0.2536, 0.2677], ["Ti", 0.5971, 0.2537, 0.2741], ["Ti", 0.4469, 0.1275, 0.3951], ["N", 0.2328, 0.6744, 0.4849], ["O", 0.3693, 0.692, 0.3987], ["O", 0.9215, 0.2005, 0.3716], ["Sc", 0.7564, 0.6008, 0.5875], ["O", 0.0161, 0.4695, 0.4394], ["N", 0.1589, 0.5202, 0.6617], ["Ti", 0.8457, 0.1973, 0.5131], ["Sc", 0.0086, 0.9854, 0.6506], ["Sc", 0.5758, 0.465, 0.3509], ["O", 0.0217, 0.7543, 0.3412], ["O", 0.4722, 0.1698, 0.5757], ["Ti", 0.3277, 0.7038, 0.6929], ["O", 0.5625, 0.4623, 0.4888], ["Sc", 0.7605, 0.6323, 0.4521], ["O", 0.6182, 0.1107, 0.6652], ["O", 0.2834, 0.7779, 0.2939], ["O", 0.0835, 0.0532, 0.3562], ["Ti", 0.3958, 0.8382, 0.4521], ["O", 0.2997, 0.9441, 0.4398], ["O", 0.7528, 0.0255, 0.72], ["Ti", 0.9937, 0.9416, 0.8003], ["O", 0.1693, 0.9177, 0.5619], ["N", 0.7585, 0.4253, 0.8818], ["O", 0.8428, 0.466, 0.7474], ["O", 0.6093, 0.6284, 0.3975], ["N", 0.2334, 0.3545, 0.6043], ["O", 0.9895, 0.7506, 0.7888], ["N", 0.9939, 0.7502, 0.4623], ["Sc", 0.3468, 0.179, 0.7407], ["O", 0.1788, 0.5046, 0.2593], ["O", 0.0206, 0.0734, 0.5721], ["O", 0.4621, 0.6178, 0.6815], ["N", 0.2953, 0.8188, 0.6395], ["O", 0.6127, 0.2447, 0.3508], ["O", 0.7615, 0.7567, 0.524], ["O", 0.4665, 0.532, 0.2938], ["Ti", 0.9693, 0.078, 0.4076], ["O", 0.966, 0.1626, 0.4771], ["Ti", 0.9828, 0.4431, 0.6089], ["O", 0.5246, 0.4783, 0.5999], ["O", 0.1449, 0.23, 0.2745], ["Ti", 0.1304, 0.252, 0.5417], ["Sc", 0.4124, 0.0399, 0.643], ["Ti", 0.0465, 0.5153, 0.7297], ["O", 0.3105, 0.3348, 0.7099], ["Sc", 0.6775, 0.8138, 0.7073], ["Sc", 0.7159, 0.3544, 0.6743], ["Ti", 0.2097, 0.5195, 0.4357], ["O", 0.4006, 0.0172, 0.7322], ["O", 0.8867, 0.3231, 0.67], ["Sc", 0.3374, 0.615, 0.3145], ["Sc", 0.8282, 0.3391, 0.3947], ["O", 0.522, 0.0629, 0.2631], ["Ti", 0.014, 0.6087, 0.4898], ["O", 0.505, 0.8385, 0.7326], ["O", 0.6957, 0.1714, 0.7861], ["N", 0.9511, 0.8766, 0.8731], ["Ti", 0.4563, 0.9283, 0.3142], ["O", 0.138, 0.965, 0.2513], ["Sc", 0.0547, 0.331, 0.3102], ["Ti", 0.8732, 0.5577, 0.3184], ["O", 0.1841, 0.0253, 0.7818], ["Sc", 0.6112, 0.8067, 0.392], ["Sc", 0.8983, 0.1836, 0.7656], ["Sc", 0.5339, 0.4801, 0.7151], ["Sc", 0.987, 0.8955, 0.5229], ["O", 0.4141, 0.9133, 0.5287], ["Sc", 0.801, 0.1017, 0.6389], ["O", 0.0917, 0.0285, 0.459], ["O", 0.8193, 0.9097, 0.4067], ["Ti", 0.1505, 0.3416, 0.689], ["O", 0.6918, 0.4683, 0.2834], ["O", 0.9968, 0.6451, 0.2485], ["O", 0.248, 0.3968, 0.4745], ["O", 0.7276, 0.554, 0.6718], ["O", 0.025, 0.7052, 0.6877], ["Ti", 0.5819, 0.031, 0.7363], ["Ti", 0.1247, 0.8008, 0.278], ["O", 0.0011, 0.1584, 0.6782], ["O", 0.9503, 0.0779, 0.811], ["O", 0.7461, 0.2581, 0.473], ["O", 0.3053, 0.0263, 0.3418], ["N", 0.0771, 0.3749, 0.7542], ["O", 0.7451, 0.2906, 0.2302], ["H", 0.1344, 0.5515, 0.2417], ["H", 0.5319, 0.5877, 0.2655], ["H", 0.4191, 0.3408, 0.2571], ["H", 0.811, 0.3894, 0.2244], ["H", 0.9466, 0.7874, 0.8867], ["H", 0.7289, 0.4857, 0.903], ["H", 0.9289, 0.926, 0.903], ["H", 0.8336, 0.4204, 0.9044]]}, "structure_after_r2scan": {"lattice_angstrom": [[10.97, 0.0, 0.0], [-5.485, 9.5, 0.0], [0.0, 0.0, 24.473]], "sites_fractional": [["W", 0.237, 0.7511, 0.0695], ["S", 0.9034, 0.4172, 0.0066], ["S", 0.905, 0.419, 0.134], ["W", 0.4033, 0.0843, 0.0708], ["S", 0.0697, 0.7513, 0.0056], ["S", 0.0719, 0.7528, 0.1336], ["W", 0.2368, 0.2509, 0.0706], ["S", 0.9028, 0.9178, 0.0067], ["S", 0.9043, 0.9179, 0.1349], ["W", 0.4037, 0.5843, 0.0705], ["S", 0.07, 0.2504, 0.0064], ["S", 0.0702, 0.2512, 0.1348], ["W", 0.5701, 0.9174, 0.0706], ["S", 0.2373, 0.5837, 0.0058], ["S", 0.2372, 0.5855, 0.134], ["W", 0.5703, 0.4175, 0.0711], ["S", 0.2374, 0.0849, 0.0061], ["S", 0.2367, 0.0846, 0.1345], ["W", 0.7369, 0.751, 0.0709], ["S", 0.4041, 0.4174, 0.0066], ["S", 0.403, 0.4175, 0.135], ["W", 0.9033, 0.0844, 0.0707], ["S", 0.5706, 0.751, 0.0065], ["S", 0.5699, 0.7507, 0.135], ["W", 0.7367, 0.2505, 0.0709], ["S", 0.4044, 0.9187, 0.0061], ["S", 0.4022, 0.9162, 0.1344], ["W", 0.904, 0.5851, 0.0704], ["S", 0.5702, 0.251, 0.007], ["S", 0.57, 0.2505, 0.1355], ["W", 0.0706, 0.9184, 0.0701], ["S", 0.7363, 0.5843, 0.0068], ["S", 0.7378, 0.5846, 0.1351], ["W", 0.071, 0.4177, 0.0703], ["S", 0.7367, 0.0844, 0.0065], ["S", 0.7365, 0.0834, 0.1348], ["O", 0.183, 0.4272, 0.3614], ["N", 0.4596, 0.1845, 0.4608], ["N", 0.7657, 0.4906, 0.3845], ["Ti", 0.3814, 0.313, 0.4596], ["O", 0.7117, 0.038, 0.5559], ["O", 0.9224, 0.4154, 0.3253], ["Ti", 0.1967, 0.1008, 0.294], ["Sc", 0.1028, 0.8889, 0.4002], ["Sc", 0.6865, 0.3411, 0.806], ["O", 0.7632, 0.3902, 0.5961], ["O", 0.5223, 0.7909, 0.3097], ["Sc", 0.6276, 0.823, 0.5448], ["N", 0.9688, 0.296, 0.5613], ["O", 0.2151, 0.0418, 0.6581], ["O", 0.4946, 0.9576, 0.3837], ["Sc", 0.6218, 0.3055, 0.5175], ["O", 0.555, 0.8278, 0.4659], ["Sc", 0.1602, 0.8254, 0.7431], ["Sc", 0.3144, 0.0273, 0.5115], ["Ti", 0.0855, 0.7551, 0.6145], ["O", 0.3851, 0.2854, 0.3847], ["Ti", 0.3836, 0.5175, 0.6097], ["O", 0.7974, 0.5081, 0.5092], ["N", 0.202, 0.6625, 0.7481], ["Ti", 0.2858, 0.7209, 0.558], ["O", 0.716, 0.867, 0.6277], ["N", 0.888, 0.8532, 0.7195], ["Ti", 0.8427, 0.665, 0.7319], ["O", 0.4841, 0.2523, 0.6722], ["N", 0.0533, 0.6073, 0.5693], ["Sc", 0.3504, 0.2418, 0.61], ["N", 0.4199, 0.6682, 0.5672], ["O", 0.5115, 0.3213, 0.7741], ["O", 0.6584, 0.6292, 0.7535], ["O", 0.2754, 0.2004, 0.5259], ["O", 0.918, 0.7723, 0.6037], ["O", 0.4088, 0.2347, 0.2688], ["Ti", 0.5966, 0.2343, 0.2718], ["Ti", 0.4334, 0.1025, 0.3924], ["N", 0.2174, 0.6531, 0.483], ["O", 0.3516, 0.6679, 0.3962], ["O", 0.9019, 0.1777, 0.3695], ["Sc", 0.743, 0.5811, 0.5859], ["O", 0.9991, 0.4475, 0.4391], ["N", 0.1447, 0.5003, 0.6588], ["Ti", 0.8324, 0.178, 0.5112], ["Sc", 0.9972, 0.9677, 0.6488], ["Sc", 0.5578, 0.4415, 0.3458], ["O", 0.0074, 0.7363, 0.3392], ["O", 0.4586, 0.1499, 0.5725], ["Ti", 0.3158, 0.685, 0.6908], ["O", 0.5463, 0.4421, 0.487], ["Sc", 0.7429, 0.6111, 0.4492], ["O", 0.6058, 0.0927, 0.6629], ["O", 0.2684, 0.757, 0.2931], ["O", 0.0648, 0.0325, 0.3536], ["Ti", 0.3798, 0.8134, 0.4497], ["O", 0.2867, 0.9221, 0.4374], ["O", 0.7386, 0.0059, 0.718], ["Ti", 0.9761, 0.9239, 0.796], ["O", 0.1541, 0.8971, 0.5592], ["N", 0.7458, 0.4232, 0.8805], ["O", 0.8298, 0.4503, 0.7465], ["O", 0.5941, 0.606, 0.3937], ["N", 0.2201, 0.334, 0.6019], ["O", 0.9779, 0.7313, 0.7864], ["N", 0.979, 0.7311, 0.46], ["Sc", 0.3343, 0.1593, 0.739], ["O", 0.1545, 0.4812, 0.2574], ["O", 0.0075, 0.0532, 0.5702], ["O", 0.4469, 0.5971, 0.6799], ["N", 0.2813, 0.7995, 0.6373], ["O", 0.6004, 0.2204, 0.3484], ["O", 0.7469, 0.7352, 0.5225], ["O", 0.4502, 0.5099, 0.2901], ["Ti", 0.9534, 0.057, 0.4055], ["O", 0.9536, 0.1442, 0.4753], ["Ti", 0.9647, 0.4222, 0.6073], ["O", 0.5116, 0.4588, 0.5988], ["O", 0.1376, 0.2156, 0.2734], ["Ti", 0.118, 0.2313, 0.539], ["Sc", 0.4005, 0.0214, 0.6407], ["Ti", 0.0329, 0.4962, 0.7269], ["O", 0.2966, 0.3145, 0.7077], ["Sc", 0.6636, 0.7944, 0.7057], ["Sc", 0.7003, 0.3343, 0.6733], ["Ti", 0.1918, 0.4969, 0.4331], ["O", 0.3875, 0.9987, 0.7298], ["O", 0.8724, 0.3062, 0.6697], ["Sc", 0.3176, 0.589, 0.3116], ["Sc", 0.8116, 0.3183, 0.3932], ["O", 0.5081, 0.0415, 0.2605], ["Ti", 0.9991, 0.5901, 0.4881], ["O", 0.4913, 0.82, 0.7298], ["O", 0.6846, 0.1572, 0.7827], ["N", 0.8947, 0.8354, 0.8638], ["Ti", 0.4461, 0.9035, 0.3104], ["O", 0.1268, 0.9471, 0.2498], ["Sc", 0.0333, 0.3058, 0.3073], ["Ti", 0.8614, 0.5395, 0.3175], ["O", 0.1699, 0.0048, 0.7794], ["Sc", 0.5957, 0.7841, 0.3891], ["Sc", 0.8849, 0.1657, 0.7624], ["Sc", 0.5197, 0.4603, 0.7126], ["Sc", 0.9714, 0.8754, 0.5211], ["O", 0.4001, 0.8927, 0.5268], ["Sc", 0.7862, 0.0822, 0.6363], ["O", 0.0776, 0.0086, 0.4569], ["O", 0.8039, 0.8876, 0.4068], ["Ti", 0.1373, 0.3223, 0.6867], ["O", 0.6822, 0.4422, 0.28], ["O", 0.9857, 0.624, 0.2469], ["O", 0.232, 0.3765, 0.4724], ["O", 0.7148, 0.5346, 0.67], ["O", 0.0108, 0.6871, 0.6854], ["Ti", 0.5692, 0.0129, 0.7343], ["Ti", 0.111, 0.7815, 0.2762], ["O", 0.9862, 0.1401, 0.6764], ["O", 0.9443, 0.0663, 0.8081], ["O", 0.7319, 0.2384, 0.4715], ["O", 0.287, 0.0099, 0.3417], ["N", 0.0648, 0.3576, 0.7519], ["O", 0.761, 0.2578, 0.2416], ["H", 0.1061, 0.5312, 0.2463], ["H", 0.5166, 0.5704, 0.2628], ["H", 0.41, 0.3174, 0.2538], ["H", 0.8315, 0.3499, 0.2284], ["H", 0.8806, 0.7405, 0.8754], ["H", 0.691, 0.4528, 0.9052], ["H", 0.8643, 0.8792, 0.8932], ["H", 0.8404, 0.4566, 0.8987]]}, "definitions": "The barrier for holes is the channel's valence edge less the insulator's, and that for electrons is the insulator's conduction edge less the channel's. By our own rule, the glass's valence edge passes over one filled level for every 20 anions, which in oxides usually puts it 0.2 to 0.7 eV under the highest, and with nitrogen can put it further. Its conduction edge passes over up to as many empty levels that are spread over fewer than ten atoms.", "run_times": ["r²SCAN and HSE06 on the channel in our DFT code, 2 runs (3 to 12 atoms): 22 to 28 s each on 16 vCPUs (AMD EPYC, Intel Xeon).", "melt, quench and vibrations of the glass with PET-MAD, 6 runs (109 atoms): 969 to 2,517 s each on 4 vCPUs (AMD EPYC, Intel Xeon).", "r²SCAN relaxation of the glass in our DFT code, 6 runs (109 atoms): 212 to 484 s each on 16 vCPUs (AMD EPYC).", "levels of the glass in our DFT code, once with HSE06 and twice with dielectric-dependent PBE0, 6 runs (109 atoms): 294 to 658 s each on 16 vCPUs (AMD EPYC, Intel Xeon).", "melt and quench of the film with PET-MAD, 16 runs (131 atoms): 797 to 1,098 s each on 4 vCPUs (Intel Xeon).", "relaxation of the sheet on the film with PET-MAD and D3, 16 runs (167 atoms): 340 to 648 s each on 4 vCPUs (AMD EPYC, Intel Xeon).", "r²SCAN+rVV10 relaxation of the stack in our DFT code, 16 runs (167 atoms): 54 to 185 s each on 16 vCPUs (AMD EPYC, Intel Xeon)."]}